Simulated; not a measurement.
{"material": "amorphous Er₀.₅Mg₀.₅O₀.₉₁N₀.₂₃ on monolayer WSe₂", "family": "amorphous insulators on monolayer channels", "design": {"channel": "WSe2", "host": "Er", "guest": "Mg", "share": 0.5, "nitrogen": 0.2}, "what": "one periodic stack of amorphous Er₀.₅Mg₀.₅O₀.₉₁N₀.₂₃ and monolayer WSe₂, with two interfaces", "formula": "Er31Mg31W12H8N15O59Se24", "method": "A stack is periodic, with one perfect trigonal prismatic sheet of 12 formula units between the two faces of a film of the insulator. The film was melted and quenched alone by the learned potential PET-MAD, with every mass set to 25 u, and four hydrogens on each face, which extra anions balance (two H₂O in an oxide). Restraints kept it within 21 Å, the anions apart, and each hydrogen on an anion near its face. That potential, with D3's dispersion, laid the sheet on the film and set the stack's height. Then r²SCAN+rVV10 relaxed its atoms for up to about eight steps at Γ, and r²SCAN at one other k-point lined up the sheet and the film's middle by the potentials at their atoms. The insulator's edges are medians over 6 cells of the glass alone, which PET-MAD quenched and r²SCAN relaxed. They are from PBE0 with 1/ε∞ of exact exchange, in one snapshot of PET-MAD's zero-point and 300 K vibrations. The sheet is cut from the 2H crystal, as r²SCAN+rVV10 relaxes that. Its edges are the free sheet's in HSE06, each moved as spin–orbit coupling moves r²SCAN's. The code is our DFT code, but for the crystal, the spin–orbit shifts and the glass's ε∞, which are VASP's.", "check_against_measurements": {"summary": "This method failed its check, against 20 barriers for holes by photoemission on MoS₂ and WS₂ of one or more layers. A change of insulator was 1.31 eV off (root mean square), where 0.5 was allowed and predicting no change gives 1.28. The values were 1.0 eV off, and the worst, one each of TiO₂ and ZnO, 2.5 eV. Three changes of channel on silica were 0.95 eV off, against 0.57. Six conduction edges by internal photoemission were from 0.4 eV too low to 1.4 eV too high. These figures are from before hydrogen was tethered to the anions in the melt. The channel's gap, which the barrier for electrons subtracts, is unchecked, as are the density, the permittivity and the bonds.", "properties": {}}, "known_limit": "Where our DFT code holds a lanthanide's 4f shell in the core, it uses pslibrary's PAW files with an added f projector. That projector was set by agreement with VASP, so a repeat in VASP isn't wholly independent.", "caveats": ["The barriers rest on the dipoles of the film's faces, which the potential and the assumed amount of hydrogen set, and the standard errors leave that out. The potential feels no long-range field, and nothing keeps a film unpolarised. So a stack's barriers are for the film's middle, between faces whose own can differ by 2 eV. An insulator that is grown on a sheet may meet it quite differently, and its screening of the sheet's gap isn't included.", "A stack has a gap if r²SCAN gives it over 0.3 eV at its one k-point. The others are averaged in, and the mean is unsound if they are the majority.", "The learned potential treated Er as Y. DFT has Er with its 4f shell in the core, so the edges leave out any 4f levels.", "By our own rule, a cell is partly crystallised if its cations' strongest Bragg peak is over half a perfect crystal's. Glassy ones have 0.15 to 0.4 of it, and some lie between.", "The hybrid's gaps of these glasses can miss those of real films by about 2 eV either way. Silica's is 9.9 eV against a measured 8.9 (Afanas'ev and Stesmans, 2000).", "The quick quench leaves defects in some films, such as molecules of water, or silicon with under four anions."], "this_stack": {"electron_barrier_ev": 2.158, "hole_barrier_ev": -0.052, "r2scan_gap_at_one_k_point_ev": 0.566}, "mean_of_all_stacks": {"electron_barrier_ev": 2.204, "hole_barrier_ev": -0.1, "percent_with_a_gap": 87.5}, "partly_crystallised": false, "strongest_bragg_peak_of_the_cations": 0.306, "closest_pair_across_without_hydrogen": {"atoms": "Se–O", "angstrom": 2.96}, "hydrogens_on_no_anion": 0, "oxygens_with_two_or_more_hydrogens": 0, "quench_ps": 15.3, "structure_from_learned_potential": {"lattice_angstrom": [[11.424, 0.0, 0.0], [-5.712, 9.894, 0.0], [0.0, 0.0, 25.402]], "sites_fractional": [["W", 0.1774, 0.6547, 0.0602], ["Se", 0.8419, 0.3191, 0.9953], ["Se", 0.8426, 0.3205, 0.1259], ["W", 0.345, 0.9864, 0.0624], ["Se", 0.0091, 0.6547, 0.995], ["Se", 0.0092, 0.6511, 0.125], ["W", 0.176, 0.155, 0.063], ["Se", 0.8433, 0.8206, 0.9957], ["Se", 0.8436, 0.8211, 0.1269], ["W", 0.3427, 0.4878, 0.0625], ["Se", 0.01, 0.1523, 0.9959], ["Se", 0.0084, 0.1536, 0.1268], ["W", 0.5067, 0.8191, 0.061], ["Se", 0.1771, 0.4862, 0.9954], ["Se", 0.1743, 0.4867, 0.1258], ["W", 0.5088, 0.3213, 0.0621], ["Se", 0.1785, 0.9882, 0.9991], ["Se", 0.177, 0.9868, 0.1274], ["W", 0.6764, 0.6547, 0.0618], ["Se", 0.3401, 0.3203, 0.9981], ["Se", 0.3429, 0.3216, 0.1286], ["W", 0.843, 0.9867, 0.0611], ["Se", 0.5094, 0.6528, 0.9967], ["Se", 0.5094, 0.655, 0.1275], ["W", 0.675, 0.1536, 0.061], ["Se", 0.3431, 0.8217, 0.9946], ["Se", 0.3412, 0.818, 0.1278], ["W", 0.8419, 0.4864, 0.0603], ["Se", 0.5079, 0.1547, 0.9964], ["Se", 0.5102, 0.1548, 0.1277], ["W", 0.0089, 0.8199, 0.0617], ["Se", 0.6745, 0.4874, 0.9961], ["Se", 0.6778, 0.4887, 0.1266], ["W", 0.0089, 0.3193, 0.0606], ["Se", 0.6755, 0.9861, 0.9954], ["Se", 0.6739, 0.9853, 0.1255], ["O", 0.7065, 0.7212, 0.2417], ["N", 0.0245, 0.3868, 0.6173], ["Er", 0.3218, 0.6541, 0.2926], ["Mg", 0.5588, 0.844, 0.7289], ["Er", 0.1127, 0.7314, 0.3684], ["O", 0.2577, 0.3004, 0.6904], ["O", 0.7316, 0.1376, 0.7533], ["O", 0.3068, 0.831, 0.4147], ["O", 0.6894, 0.3621, 0.4475], ["Er", 0.0088, 0.8017, 0.8439], ["O", 0.1186, 0.5461, 0.2471], ["O", 0.8124, 0.4186, 0.5599], ["O", 0.9537, 0.708, 0.5343], ["Er", 0.2155, 0.9635, 0.2679], ["Mg", 0.0009, 0.852, 0.4802], ["O", 0.4955, 0.097, 0.4156], ["Er", 0.7324, 0.879, 0.3821], ["N", 0.9154, 0.0877, 0.8103], ["O", 0.5518, 0.394, 0.2512], ["Er", 0.8786, 0.7665, 0.2936], ["Er", 0.3173, 0.6516, 0.4405], ["Mg", 0.1677, 0.3832, 0.3515], ["O", 0.1469, 0.6743, 0.7175], ["Mg", 0.69, 0.1796, 0.4457], ["O", 0.26, 0.9736, 0.6614], ["O", 0.3963, 0.2425, 0.4792], ["N", 0.534, 0.8197, 0.3149], ["Mg", 0.0213, 0.5024, 0.6809], ["Mg", 0.9585, 0.4448, 0.294], ["Mg", 0.2524, 0.1491, 0.5347], ["Er", 0.2073, 0.8932, 0.743], ["N", 0.6548, 0.537, 0.5237], ["O", 0.595, 0.1182, 0.5149], ["N", 0.7942, 0.6229, 0.8268], ["Mg", 0.5042, 0.5281, 0.3751], ["O", 0.0001, 0.2968, 0.3121], ["Er", 0.2792, 0.474, 0.7441], ["Mg", 0.0962, 0.1102, 0.8218], ["N", 0.1981, 0.234, 0.3808], ["Mg", 0.0637, 0.2723, 0.6728], ["O", 0.5363, 0.3701, 0.3564], ["Mg", 0.5585, 0.5672, 0.2733], ["O", 0.0269, 0.8138, 0.2284], ["Er", 0.6145, 0.9596, 0.5634], ["O", 0.42, 0.9113, 0.7289], ["N", 0.009, 0.8764, 0.7637], ["Mg", 0.0468, 0.0304, 0.3728], ["O", 0.7672, 0.3248, 0.3251], ["Er", 0.684, 0.3709, 0.6573], ["O", 0.5967, 0.9024, 0.6525], ["N", 0.8401, 0.0921, 0.5513], ["O", 0.9318, 0.7995, 0.6328], ["O", 0.1218, 0.0722, 0.596], ["O", 0.4218, 0.531, 0.4419], ["O", 0.9109, 0.0879, 0.6806], ["Er", 0.4135, 0.2997, 0.7596], ["O", 0.7046, 0.793, 0.5764], ["O", 0.4124, 0.2063, 0.5891], ["Mg", 0.7368, 0.089, 0.6781], ["O", 0.1913, 0.957, 0.5087], ["O", 0.1637, 0.5521, 0.3738], ["Er", 0.1277, 0.8653, 0.5916], ["O", 0.4893, 0.6674, 0.8773], ["Er", 0.3918, 0.7828, 0.8478], ["Mg", 0.8906, 0.9684, 0.7451], ["N", 0.9174, 0.9449, 0.4384], ["O", 0.4115, 0.6603, 0.7043], ["Mg", 0.0175, 0.4704, 0.4426], ["O", 0.4219, 0.1099, 0.2989], ["Er", 0.4664, 0.9636, 0.3505], ["O", 0.6711, 0.1759, 0.628], ["Er", 0.3652, 0.11, 0.873], ["N", 0.1589, 0.5548, 0.5029], ["O", 0.3241, 0.0894, 0.7889], ["Mg", 0.0139, 0.5477, 0.5627], ["O", 0.2696, 0.8163, 0.3049], ["O", 0.4461, 0.3325, 0.8898], ["Er", 0.6952, 0.8998, 0.2546], ["Mg", 0.2766, 0.1627, 0.6477], ["Er", 0.3301, 0.2721, 0.3101], ["N", 0.1391, 0.0126, 0.88], ["Mg", 0.7754, 0.4497, 0.7897], ["Mg", 0.4988, 0.261, 0.4177], ["O", 0.9325, 0.6029, 0.3172], ["O", 0.484, 0.0133, 0.8528], ["Er", 0.5332, 0.1067, 0.7691], ["Er", 0.7673, 0.4931, 0.3748], ["N", 0.8665, 0.9595, 0.3144], ["O", 0.4948, 0.2217, 0.6946], ["Er", 0.5783, 0.3177, 0.5307], ["O", 0.2544, 0.5649, 0.819], ["O", 0.1561, 0.6881, 0.6048], ["O", 0.3927, 0.9103, 0.5823], ["N", 0.3975, 0.6111, 0.5852], ["Er", 0.5725, 0.6791, 0.6484], ["O", 0.5917, 0.3086, 0.7975], ["Mg", 0.9273, 0.2561, 0.7784], ["Er", 0.5473, 0.6431, 0.5187], ["Mg", 0.107, 0.5854, 0.7893], ["Er", 0.9032, 0.9798, 0.6083], ["N", 0.7124, 0.7797, 0.7254], ["Er", 0.3888, 0.9765, 0.4835], ["O", 0.6986, 0.6499, 0.3552], ["Er", 0.6384, 0.6963, 0.8086], ["Er", 0.3482, 0.4589, 0.8647], ["O", 0.9457, 0.5979, 0.4297], ["Mg", 0.7268, 0.0285, 0.8208], ["N", 0.3726, 0.4908, 0.3108], ["O", 0.6917, 0.0474, 0.3897], ["Er", 0.3294, 0.7699, 0.6606], ["Er", 0.959, 0.14, 0.4776], ["O", 0.9273, 0.4219, 0.8171], ["O", 0.4699, 0.5061, 0.787], ["O", 0.1703, 0.2627, 0.5095], ["Mg", 0.7888, 0.6625, 0.5805], ["O", 0.4681, 0.8094, 0.4965], ["O", 0.8394, 0.1129, 0.2303], ["O", 0.1633, 0.1263, 0.2632], ["O", 0.9018, 0.2764, 0.4328], ["Mg", 0.3101, 0.7171, 0.5517], ["O", 0.8435, 0.4875, 0.7136], ["Mg", 0.9963, 0.1406, 0.2744], ["O", 0.0857, 0.8961, 0.3394], ["Mg", 0.5911, 0.2777, 0.2975], ["Mg", 0.8199, 0.5416, 0.4933], ["O", 0.0617, 0.3911, 0.7315], ["O", 0.2401, 0.2946, 0.8075], ["Mg", 0.4557, 0.0804, 0.6302], ["Mg", 0.8396, 0.2619, 0.5797], ["Er", 0.1968, 0.4259, 0.5642], ["O", 0.1746, 0.7654, 0.8251], ["Mg", 0.2921, 0.3221, 0.4491], ["O", 0.5771, 0.8572, 0.8042], ["O", 0.6799, 0.5579, 0.6471], ["Mg", 0.8407, 0.2099, 0.3571], ["Er", 0.8544, 0.7027, 0.7087], ["H", 0.1182, 0.4964, 0.2163], ["H", 0.0155, 0.7385, 0.2074], ["H", 0.5584, 0.3889, 0.2135], ["H", 0.842, 0.1784, 0.206], ["H", 0.5312, 0.379, 0.9083], ["H", 0.735, 0.5588, 0.8565], ["H", 0.1021, 0.0281, 0.9141], ["H", 0.925, 0.4142, 0.8548]]}, "structure_after_r2scan": {"lattice_angstrom": [[11.424, 0.0, 0.0], [-5.712, 9.894, 0.0], [0.0, 0.0, 25.402]], "sites_fractional": [["W", 0.1754, 0.5959, 0.0579], ["Se", 0.842, 0.261, 0.9921], ["Se", 0.8422, 0.2631, 0.1231], ["W", 0.3425, 0.9281, 0.0589], ["Se", 0.0093, 0.5964, 0.9919], ["Se", 0.0087, 0.5947, 0.124], ["W", 0.1739, 0.0933, 0.0596], ["Se", 0.8432, 0.7628, 0.9925], ["Se", 0.8427, 0.7618, 0.1247], ["W", 0.3429, 0.4278, 0.0586], ["Se", 0.0077, 0.0941, 0.9933], ["Se", 0.0078, 0.0947, 0.1249], ["W", 0.5079, 0.7604, 0.058], ["Se", 0.1766, 0.4283, 0.9922], ["Se", 0.1755, 0.4286, 0.1236], ["W", 0.5084, 0.2619, 0.0588], ["Se", 0.176, 0.9278, 0.9935], ["Se", 0.176, 0.9276, 0.1251], ["W", 0.6759, 0.5962, 0.0583], ["Se", 0.3391, 0.2578, 0.994], ["Se", 0.3414, 0.2611, 0.125], ["W", 0.8414, 0.9279, 0.0588], ["Se", 0.5087, 0.5943, 0.9922], ["Se", 0.5089, 0.5944, 0.1245], ["W", 0.6751, 0.0944, 0.0582], ["Se", 0.3426, 0.7626, 0.9921], ["Se", 0.3418, 0.7605, 0.1243], ["W", 0.843, 0.4293, 0.0574], ["Se", 0.5079, 0.0955, 0.9927], ["Se", 0.5096, 0.0955, 0.1245], ["W", 0.009, 0.7616, 0.0588], ["Se", 0.6745, 0.4287, 0.9923], ["Se", 0.6777, 0.4302, 0.1234], ["W", 0.0085, 0.2609, 0.0583], ["Se", 0.6749, 0.9273, 0.9922], ["Se", 0.6733, 0.9265, 0.1241], ["O", 0.7048, 0.7171, 0.246], ["N", 0.0325, 0.4072, 0.6188], ["Er", 0.3227, 0.6597, 0.297], ["Mg", 0.56, 0.8639, 0.7265], ["Er", 0.1136, 0.7288, 0.3719], ["O", 0.2606, 0.3262, 0.6927], ["O", 0.7199, 0.1674, 0.7513], ["O", 0.3039, 0.8316, 0.4189], ["O", 0.685, 0.3584, 0.4439], ["Er", 0.0059, 0.8368, 0.8419], ["O", 0.1216, 0.552, 0.2478], ["O", 0.8464, 0.4379, 0.5424], ["O", 0.96, 0.7549, 0.5359], ["Er", 0.2106, 0.9635, 0.2769], ["Mg", 0.0215, 0.8922, 0.4814], ["O", 0.4895, 0.0958, 0.4192], ["Er", 0.7385, 0.8875, 0.3875], ["N", 0.8957, 0.11, 0.8142], ["O", 0.5396, 0.3763, 0.2453], ["Er", 0.8772, 0.765, 0.2994], ["Er", 0.3166, 0.6541, 0.4418], ["Mg", 0.1668, 0.387, 0.35], ["O", 0.1309, 0.6963, 0.716], ["Mg", 0.686, 0.1799, 0.447], ["O", 0.2865, 0.9891, 0.6617], ["O", 0.4103, 0.2694, 0.4799], ["N", 0.5337, 0.8216, 0.3206], ["Mg", 0.0077, 0.5165, 0.683], ["Mg", 0.9585, 0.4509, 0.2952], ["Mg", 0.2705, 0.1729, 0.5367], ["Er", 0.1946, 0.9107, 0.7438], ["N", 0.6676, 0.5543, 0.528], ["O", 0.5977, 0.1245, 0.5185], ["N", 0.7902, 0.6504, 0.8304], ["Mg", 0.5151, 0.5489, 0.3681], ["O", 0.9963, 0.2977, 0.311], ["Er", 0.272, 0.5033, 0.7413], ["Mg", 0.0817, 0.1467, 0.8295], ["N", 0.2056, 0.2445, 0.3802], ["Mg", 0.0633, 0.2917, 0.6756], ["O", 0.5398, 0.3802, 0.3545], ["Mg", 0.5398, 0.5493, 0.2553], ["O", 0.0332, 0.8021, 0.2347], ["Er", 0.6225, 0.9618, 0.5614], ["O", 0.3997, 0.9085, 0.7461], ["N", 0.0006, 0.8982, 0.7634], ["Mg", 0.0507, 0.0413, 0.3745], ["O", 0.7676, 0.3309, 0.326], ["Er", 0.6599, 0.3934, 0.6588], ["O", 0.5802, 0.9425, 0.6531], ["N", 0.8475, 0.1078, 0.5551], ["O", 0.9395, 0.8249, 0.6358], ["O", 0.1372, 0.0949, 0.6008], ["O", 0.4306, 0.5463, 0.4385], ["O", 0.9071, 0.1077, 0.6822], ["Er", 0.3919, 0.3215, 0.7631], ["O", 0.7003, 0.8136, 0.5802], ["O", 0.4369, 0.2349, 0.5894], ["Mg", 0.7387, 0.1216, 0.677], ["O", 0.2087, 0.9819, 0.5121], ["O", 0.1907, 0.5706, 0.368], ["Er", 0.13, 0.8852, 0.5923], ["O", 0.4795, 0.6972, 0.8737], ["Er", 0.3902, 0.8185, 0.8311], ["Mg", 0.8786, 0.9881, 0.7488], ["N", 0.9242, 0.9693, 0.4406], ["O", 0.404, 0.6845, 0.6992], ["Mg", 0.9904, 0.4637, 0.4608], ["O", 0.42, 0.1107, 0.3043], ["Er", 0.4621, 0.9635, 0.355], ["O", 0.6835, 0.224, 0.6292], ["Er", 0.3807, 0.1466, 0.8646], ["N", 0.1653, 0.5582, 0.506], ["O", 0.3153, 0.1084, 0.7857], ["Mg", 0.0336, 0.5542, 0.568], ["O", 0.2701, 0.8211, 0.3087], ["O", 0.4303, 0.361, 0.8859], ["Er", 0.6951, 0.894, 0.2622], ["Mg", 0.303, 0.1913, 0.6503], ["Er", 0.3315, 0.2765, 0.3109], ["N", 0.1509, 0.048, 0.8795], ["Mg", 0.7548, 0.4666, 0.7934], ["Mg", 0.4945, 0.262, 0.4158], ["O", 0.9355, 0.6058, 0.3207], ["O", 0.4989, 0.0472, 0.8462], ["Er", 0.5187, 0.1316, 0.7597], ["Er", 0.7684, 0.4982, 0.3786], ["N", 0.8663, 0.9579, 0.3175], ["O", 0.4819, 0.2584, 0.6992], ["Er", 0.5965, 0.3379, 0.5253], ["O", 0.2481, 0.5949, 0.8138], ["O", 0.1655, 0.7141, 0.6042], ["O", 0.4002, 0.918, 0.5764], ["N", 0.4025, 0.6036, 0.5815], ["Er", 0.5645, 0.6901, 0.6471], ["O", 0.5668, 0.3165, 0.8052], ["Mg", 0.9154, 0.2805, 0.7799], ["Er", 0.5482, 0.6472, 0.5171], ["Mg", 0.0935, 0.61, 0.789], ["Er", 0.9156, 0.0041, 0.6128], ["N", 0.7054, 0.7975, 0.7235], ["Er", 0.3909, 0.9757, 0.4868], ["O", 0.7191, 0.6668, 0.3648], ["Er", 0.6324, 0.7185, 0.8088], ["Er", 0.3387, 0.4936, 0.8603], ["O", 0.9494, 0.6024, 0.4322], ["Mg", 0.7016, 0.0594, 0.8227], ["N", 0.3739, 0.4912, 0.3026], ["O", 0.6911, 0.0516, 0.3907], ["Er", 0.3259, 0.8078, 0.6641], ["Er", 0.9647, 0.1565, 0.4813], ["O", 0.9152, 0.4458, 0.8182], ["O", 0.4593, 0.5313, 0.7866], ["O", 0.1753, 0.2729, 0.5095], ["Mg", 0.7935, 0.6959, 0.5827], ["O", 0.4767, 0.8115, 0.496], ["O", 0.837, 0.0947, 0.2263], ["O", 0.1616, 0.1252, 0.2664], ["O", 0.9026, 0.2798, 0.4349], ["Mg", 0.3194, 0.7212, 0.5547], ["O", 0.8208, 0.5026, 0.7158], ["Mg", 0.9931, 0.1373, 0.2754], ["O", 0.0831, 0.895, 0.3458], ["Mg", 0.5899, 0.2809, 0.2995], ["Mg", 0.8436, 0.5851, 0.4981], ["O", 0.0534, 0.411, 0.7328], ["O", 0.2235, 0.3237, 0.8064], ["Mg", 0.4776, 0.095, 0.6143], ["Mg", 0.8457, 0.2812, 0.5794], ["Er", 0.201, 0.4287, 0.5655], ["O", 0.1635, 0.7938, 0.8222], ["Mg", 0.2997, 0.338, 0.4483], ["O", 0.5858, 0.8797, 0.8009], ["O", 0.6814, 0.5882, 0.6476], ["Mg", 0.8405, 0.2172, 0.3596], ["Er", 0.8479, 0.7235, 0.7087], ["H", 0.1268, 0.4848, 0.2265], ["H", 0.0414, 0.7218, 0.2331], ["H", 0.5282, 0.343, 0.2098], ["H", 0.8307, 0.1704, 0.2134], ["H", 0.5274, 0.4107, 0.8811], ["H", 0.7482, 0.5992, 0.8652], ["H", 0.128, 0.0648, 0.9166], ["H", 0.9175, 0.4412, 0.856]]}, "definitions": "The barrier for holes is the channel's valence edge less the insulator's, and that for electrons is the insulator's conduction edge less the channel's. By our own rule, the glass's valence edge passes over one filled level for every 20 anions, which in oxides usually puts it 0.2 to 0.7 eV under the highest, and with nitrogen can put it further. Its conduction edge passes over up to as many empty levels that are spread over fewer than ten atoms.", "run_times": ["r²SCAN and HSE06 on the channel in our DFT code, 2 runs (3 to 12 atoms): 24 to 45 s each on 16 vCPUs (AMD EPYC, Intel Xeon).", "melt, quench and vibrations of the glass with PET-MAD, 6 runs (111 atoms): 1,550 to 1,617 s each on 4 vCPUs (AMD EPYC).", "r²SCAN relaxation of the glass in our DFT code, 6 runs (111 atoms): 179 to 303 s each on 16 vCPUs (AMD EPYC, Intel Xeon).", "levels of the glass in our DFT code, once with HSE06 and twice with dielectric-dependent PBE0, 6 runs (111 atoms): 250 to 359 s each on 16 vCPUs (AMD EPYC).", "melt and quench of the film with PET-MAD, 16 runs (144 atoms): 1,059 to 2,500 s each on 4 vCPUs (AMD EPYC, Intel Xeon).", "relaxation of the sheet on the film with PET-MAD and D3, 16 runs (180 atoms): 201 to 595 s each on 4 vCPUs (AMD EPYC, Intel Xeon).", "r²SCAN+rVV10 relaxation of the stack in our DFT code, 16 runs (180 atoms): 109 to 325 s each on 16 vCPUs (AMD EPYC, Intel Xeon)."]}